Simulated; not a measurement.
{"formula": "(C12H14N2)Br2", "space_group": "P-1", "property": "refractive index and optical absorption", "method": {"name": "r²SCAN+rVV10 by independent particles, moved to HSE06's gap, without excitons, local fields, phonons or spin–orbit coupling", "program": "dft", "known_error": "In our tests on three crystals of molecules or rare-gas atoms the refractive index was 6 to 9% too high, partly because their relaxed cells are denser than the measured ones."}, "notes": ["Local fields, which are strong in a molecule or a molecular ion, would lower the index most along its bonds, and can halve the birefringence.", "The onsets rest on HSE06's gap, which is too narrow in such crystals, and leave out excitons, which lower a real edge and so take back much of that error, or reverse it. In our two tests, that gap lay 0.3 and 0.4 eV above the measured edge of absorption.", "The remaining notes are on the crystal's structure and ground state.", "In a crystal of molecules, the gap in r²SCAN+rVV10 was typically 35 to 45% narrower than by G₀W₀ in our tests."], "caution": "Some of these results are doubtful; see the notes after them.", "structure": {"cell": {"a": 5.421, "b": 6.558, "c": 9.623, "alpha": 78.02, "beta": 83.79, "gamma": 69.86}, "sites": [["C", "2i", 0.0227, 0.1107, 0.2038], ["C", "2i", 0.0903, 0.8954, 0.544], ["C", "2i", 0.1485, 0.1769, 0.0797], ["C", "2i", 0.2041, 0.2935, 0.3291], ["C", "2i", 0.3099, 0.3014, 0.0814], ["C", "2i", 0.3391, 0.3589, 0.2078], ["H", "2i", 0.1017, 0.9915, 0.7863], ["H", "2i", 0.1578, 0.7587, 0.4859], ["H", "2i", 0.1238, 0.1331, -0.019], ["H", "2i", 0.2606, 0.926, 0.5745], ["H", "2i", 0.2167, 0.3325, 0.4319], ["H", "2i", 0.4093, 0.3503, -0.0172], ["H", "2i", 0.4591, 0.4583, 0.2164], ["N", "2i", 0.0518, 0.1709, 0.3252], ["Br", "2i", 0.3369, 0.2787, 0.6949]], "relaxed_in": "r²SCAN+rVV10", "starting_structure": "a measured one from the Crystallography Open Database"}, "values": {"refractive_index_at_long_wavelengths": 1.79, "electronic_permittivity": 3.21, "refractive_index_at_589_nm": 1.85, "refractive_index_at_589_nm_by_polarisation": {"at 55° from a": 1.65, "at 33° from b": 1.93, "at 31° from c": 1.95}, "birefringence_at_long_wavelengths": 0.271, "birefringence_at_589_nm": 0.292, "abbe_number": 17, "onset_of_direct_absorption_at_1_per_μm_eV": 3.31, "onset_above_band_gap_eV": 0.08, "onset_of_direct_absorption_at_10_per_μm_eV": 3.48, "direct_absorption_at_589_nm_per_μm": 0, "efficiency_of_an_ideal_solar_cell_0.5_μm_thick_by_direct_absorption_percent": 2.3}, "ground_state": {"method": "r²SCAN+rVV10", "program": "dft", "energy_above_hull_meV_per_atom": 214, "magnetic_order": "none"}, "notes_on_the_results": {"notes": ["Every transition is moved up by 0.82 eV, which makes the least direct gap 3.25 eV, as in HSE06. The band gap in HSE06 is 3.22 eV, and without phonons nothing is absorbed between the two.", "The transition across r²SCAN+rVV10's least direct gap, at Γ, is weak: its Kane energy 2|p|²/m is 0.08 eV, as a mean over polarisations. The first transition at that point whose mean Kane energy is 1 eV or more lies 2.10 eV higher.", "Some polarisation reaches 1 per μm at 3.26 eV, and at 3.40 eV all of them do, a spread of 0.14 eV. The first polarisation lies at 23° from b and the last at 34° from c, 85° apart.", "Up to 10 eV, the mean ε₂, smoothed by 0.1 eV, has 5 peaks, of which the lowest in energy and the most prominent are 1.3 at 3.6 eV, 3.9 at 5.8 eV, 3.2 at 6.6 eV and 2.7 at 7.4 eV.", "Spin–orbit coupling, which is left out, narrows the band gap by 0.08 eV, and may move the onsets by as much.", "The remaining notes are on the crystal's structure and ground state.", "Its volume ends 6% smaller than in the measured structure from which it began. The calculation leaves out thermal and zero-point expansion."]}, "run_times": {"this_property": ["HSE06 single point with band energies (30 atoms, 36 k-points, bands at 6 k-points): 23 s on 16 vCPUs (AMD EPYC).", "r²SCAN+rVV10 single point with independent-particle optics (30 atoms, 60 k-points, 118 bands, k·p interpolation between the k-points): 25 s on 16 vCPUs (AMD EPYC).", "r²SCAN+rVV10 single point with independent-particle optics (30 atoms, 60 k-points, 1 k-point for the optics, 40 empty bands): 18 s on 16 vCPUs (AMD EPYC).", "Together these used 18 vCPU-minutes."]}}